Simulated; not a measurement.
{"formula": "Ca2PdP", "space_group": "P2_1/m", "property": "Bader charges", "method": {"name": "r²SCAN, with Bader's analysis of the density", "program": "our DFT code", "known_error": "In our tests on over 100 crystals, our DFT code's and VASP's mean charges of an element differed by 0.01 e in the median, and by about 0.3 e at most, in perchlorates, where our DFT code's match a calculation with all the electrons."}, "notes": ["A Bader charge is not an oxidation state: in a salt it's usually smaller, and in an alloy it also counts how the atoms share the space.", "Our own script averages the atoms' charges, and gives any maximum of the density on a bond between two like atoms of a non-metal or metalloid to those atoms.", "Electrons between the atoms, as in an electride, count as an atom's unless the density has a maximum there."], "values": {"mean_charges_e": {"Ca": 1.37, "Pd": -1.23, "P": -1.51}, "mean_basin_volumes_Å3": {"Ca": 14.8, "Pd": 31.0, "P": 31.1}}, "structure": {"cell": {"a": 5.613, "b": 4.326, "c": 7.962, "beta": 108.41}, "sites": [["Ca", "2e", 0.2083, 0.25, 0.4215], ["Ca", "2e", 0.7111, 0.25, 0.9345], ["Pd", "2e", 0.1707, 0.25, 0.7765], ["P", "2e", 0.6561, 0.25, 0.2917]], "relaxed_in": "r²SCAN", "starting_structure": "a calculated one from the Alexandria database"}, "ground_state": {"method": "r²SCAN", "program": "our DFT code", "energy_above_hull_meV_per_atom": 120, "magnetic_order": "none"}, "run_times": {"this_property": ["Our DFT code, r²SCAN single point with Bader charges (8 atoms, 490 k-points): 11 s on 16 vCPUs (Intel Xeon)."]}}